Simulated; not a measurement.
{"formula": "Li2PdF4", "space_group": "P2_1/c", "property": "spin–orbit splittings at the band edges", "method": {"name": "r²SCAN with spin–orbit coupling", "program": "dft", "known_error": "In our tests on 11 semiconductors with no atom heavier than tellurium, r²SCAN's split-off energies were typically 5% under the measured ones (in Carrier and Wei, arXiv:cond-mat/0403409), while its gaps are usually too narrow, and its spin splittings have had only one test against measurement (Sakano et al., arXiv:1205.3005)."}, "notes": ["The bands, and so the gap, were made self-consistent with spin–orbit coupling, with no atom moved.", "The crystal has an inversion, which with time reversal keeps every level twofold, so no band's spins are split.", "Coordinates of k are in the reciprocal axes of the conventional cell."], "caution": "The crystal's structure or ground state is in some doubt; see the notes after the results.", "values": {"r²SCAN_gap_without_the_coupling_eV": 1.08, "r²SCAN_gap_with_the_coupling_eV": 1.07, "valence_top_at": "zone-boundary point k = (0.5, 0, 0)", "conduction_bottom_at": "near k = (0.5, 0.46, 0)", "valence_spin_splitting_meV": 0, "valence_spin_splitting_coefficient_α_eV_Å": 0, "conduction_spin_splitting_meV": 0, "conduction_spin_splitting_coefficient_α_eV_Å": 0}, "structure": {"cell": {"a": 3.044, "b": 5.221, "c": 9.439, "beta": 94.66}, "sites": [["Li", "4e", 0.242, 0.0223, 0.3509], ["Pd", "2a", 0, 0, 0], ["F", "4e", 0.1932, 0.687, 0.6779], ["F", "4e", 0.2441, 0.1691, 0.5715]], "relaxed_in": "r²SCAN", "starting_structure": "a calculated one from the Open Quantum Materials Database"}, "ground_state": {"method": "r²SCAN", "program": "dft", "energy_above_hull_meV_per_atom": 28, "magnetic_order": "none"}, "notes_on_the_results": {"notes": ["Without the coupling, neither edge is a threefold level that lies clear of the other bands, so no split-off energy is given.", "The remaining notes are on the crystal's structure and ground state.", "In our tests on compounds of Rh, Ir, Pd, Pt or Au with oxygen or a halogen, so narrow a gap in r²SCAN was typically 45 to 65% narrower than HSE06's, which may itself be too wide."]}, "run_times": {"this_property": ["r²SCAN+SOC single point with band energies (14 atoms, 72 k-points, with a search for the band edges over many further k-points): 21 s on 16 vCPUs (Intel Xeon)."]}}